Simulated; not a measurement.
{"formula": "Ni2Pd4Cu3", "space_group": "C2/m", "property": "relaxed structure and formation energy", "method": {"name": "r²SCAN", "program": "dft", "known_error": "On magnetic metals in our tests, it missed measured formation enthalpies by 0.08 eV per atom and volumes by 2% on average. Its competing phases and elements may have used any of our builds. Put on one zero, their energies agreed within 0.13 meV per atom in nine of ten, but about one magnetic run in fifty ended in another state."}, "notes": ["A learned potential took the relaxation's first steps, and DFT finished it. No distortion of lower symmetry was looked for, except any that an order of spins or orbitals brings, so the crystal may be unstable against one.", "The hull is built from a list of measured and predicted phases of these elements, in the same method. Most of those were relaxed by a learned potential and then loosely by DFT, which in a few left the potential's cell as it was.", "In our tests the cohesive energies of 22 transition metals missed by 0.4 eV per atom on average, and a compound carries its elements' errors in proportion.", "The states at the Fermi level are averaged over about 0.1 eV.", "A label such as Pd1 counts that element's sites, in the structure's order.", "The formation energy is relative to ferromagnetic fcc Ni, fcc Pd (ferromagnetic in r²SCAN, unlike the real metal; the moments lower that metal by about 10 meV per Pd atom) and fcc Cu.", "Our list of phases has no other structure of this formula, so none was compared.", "r²SCAN can give a metal moments that are too large, or that the real one lacks, and can choose the wrong order."], "caution": "Some of these results are doubtful; see the notes after them.", "structure": {"cell": {"a": 13.073, "b": 2.684, "c": 8.652, "beta": 129.38}, "sites": [["Ni", "4i", 0.2913, 0, 0.9323], ["Pd", "4i", 0.0378, 0, 0.7377], ["Pd", "4i", 0.3309, 0, 0.6775], ["Cu", "2a", 0, 0, 0], ["Cu", "4i", 0.3669, 0, 0.4004]], "relaxed_in": "r²SCAN", "before_relaxation": {"source": "a calculated one from the Alexandria database", "space_group": "C2/m", "cell": {"a": 13.234, "b": 2.705, "c": 8.797, "beta": 129.64}, "sites": [["Ni", "4i", 0.2917, 0, 0.93], ["Pd", "4i", 0.0398, 0, 0.7418], ["Pd", "4i", 0.3311, 0, 0.6766], ["Cu", "2a", 0, 0, 0], ["Cu", "4i", 0.3685, 0, 0.403]]}}, "values": {"formation_energy_eV_per_atom": -0.006, "energy_above_hull_meV_per_atom": 79, "cohesive_energy_eV_per_atom": 4.16, "band_gap_eV": 0.0, "states_at_fermi_level_per_eV_per_atom": 0.6, "unenhanced_sommerfeld_coefficient_mJ_per_K2_per_mol_of_atoms": 1.41, "density_g_per_cm3": 10.39, "volume_Å3_per_atom": 13.03, "magnetic_order": "ferromagnetic", "kind_of_order_is_decided_in_this_method": false, "net_moment_μB_per_formula_unit": 2.03, "dimensions_of_bonding": 3, "is_polar": false, "nearest_neighbours_Å": {"Ni–Ni": 2.44, "Ni–Pd": 2.57, "Pd–Cu": 2.58}, "neighbours": {"Ni": "4 Ni (2 at 2.44 and 2 at 2.68 Å), 4 Pd (1 at 2.57, 1 at 2.60 and 2 at 2.62 Å) and 4 Cu (2 at 2.61 and 2 at 2.75 Å) [anticuboctahedron]", "Pd1": "5 Cu (2 at 2.58, 1 at 2.61 and 2 at 2.65 Å), 3 Ni (1 at 2.60 and 2 at 2.62 Å) and 4 Pd (2 at 2.68 and 2 at 2.76 Å) [anticuboctahedron]", "Pd2": "1 Ni at 2.57 Å, 5 Cu (2 at 2.58, 2 at 2.59 and 1 at 2.72 Å) and 6 Pd (2 at 2.68, 2 at 2.73 and 2 at 2.76 Å) [cuboctahedron]", "Cu1": "6 Pd (4 at 2.58 and 2 at 2.61 Å), 2 Cu at 2.68 Å and 4 Ni at 2.75 Å [cuboctahedron]", "Cu2": "7 Pd at 2.58 to 2.72 Å, 2 Ni at 2.61 Å and 3 Cu (2 at 2.68 and 1 at 2.73 Å) [anticuboctahedron]"}, "lowest_mixture_of_other_formulas": [{"formula": "PdCu", "space_group": "Pm-3m", "share_of_atoms": 0.667, "formation_energy_eV_per_atom": -0.124, "structure_is_from": "the Materials Project"}, {"formula": "Ni", "share_of_atoms": 0.185}, {"formula": "NiPd3", "space_group": "P4/mmm", "share_of_atoms": 0.148, "formation_energy_eV_per_atom": -0.023, "structure_is_by_analogy": true}], "energy_above_that_mixture_meV_per_atom": 79}, "notes_on_the_results": {"notes": ["The magnetic order is undecided, since the lowest states are too close to rank with confidence."]}, "run_times": {"relaxation_and_ground_state": ["The learned potential PET-OMat, first guess at the structure, which DFT may not use (9 atoms): 5 s on 4 vCPUs (AMD EPYC).", "r²SCAN single point, 2 runs (9 atoms): 27 s (81 k-points, spin-polarised) and 32 s (300 k-points, light settings) on 4 vCPUs (Intel Xeon).", "r²SCAN single point, 20 runs (spin-polarised): from 10 s (9 atoms, 300 k-points, light settings) to 2.7 min (36 atoms, 80 k-points, light settings) on 16 vCPUs, summing to 17 min.", "r²SCAN relaxation, 4 runs (spin-polarised): from 64 s (9 atoms, 375 k-points, 6 steps) to 3.6 min (18 atoms, 441 k-points, 4 steps) on 16 vCPUs (Intel Xeon), summing to 7.8 min.", "r²SCAN single point with band energies, 2 runs (9 atoms, 960 k-points, spin-polarised): 61 s (bands at 251 k-points) and 1.9 min (bands at 250 k-points) on 16 vCPUs (Intel Xeon).", "Together these used 7.4 vCPU-hours."]}}